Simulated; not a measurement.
{"formula": "CsGeBr3", "space_group": "Pm-3m", "property": "lattice thermal conductivity", "of": {"temperature_K": 300}, "method": {"name": "harmonic phonons by finite displacements in r²SCAN+rVV10", "program": "Our DFT code for the forces and phonopy 4.13 for the interpolation, with our own scripts for the force constants and sums", "known_error": "In our tests of r²SCAN, 11 of 136 crystals with a measured structure had an imaginary mode, and in 7 crystals whose lowest mode was at 20i to 73i cm⁻¹, VASP's lay within 9 cm⁻¹ of it."}, "notes": ["The remaining notes are on the crystal's structure and ground state.", "A real form can lie above another if it is made at high pressure or temperature. DFT can also misrank two forms, as r²SCAN puts rutile above anatase, and hcp Co above bcc."], "caution": "Some of these results are doubtful; see the notes after them.", "structure": {"cell": {"a": 5.493}, "sites": [["Cs", "1a", 0, 0, 0], ["Ge", "1b", 0.5, 0.5, 0.5], ["Br", "3c", 0, 0.5, 0.5]], "relaxed_in": "r²SCAN+rVV10", "starting_structure": "a calculated one from the Materials Project"}, "values": {"conductivity_W_per_m_K": null}, "ground_state": {"method": "r²SCAN+rVV10", "program": "our DFT code", "energy_above_hull_meV_per_atom": 8, "magnetic_order": "none"}, "notes_on_the_results": {"notes": ["No conductivity was calculated, since the Boltzmann equation needs every phonon to be real.", "There are imaginary modes at 4 of the 6 wavevectors that were calculated. The lowest calculated mode is 99i cm⁻¹ at Γ. It has 58% of its kinetic energy on Ge and 42% on Br. Ge moves furthest. So the crystal would distort at 0 K, unless zero-point motion prevents it. Heat can make such a structure stable, which harmonic phonons can't show.", "The remaining notes are on the crystal's structure and ground state.", "The crystal lies 8 meV per atom above another structure of this formula, one from the Materials Project in space group R3m.", "At its size, the gap in r²SCAN+rVV10 is typically 20 to 40% too narrow, by our tests, and can be under half the real one."]}, "run_times": {"this_property": ["Our DFT code, r²SCAN+rVV10 single point (5 atoms, 8×8×8 k-mesh): 8 s on 4 vCPUs (AMD EPYC).", "Our DFT code, r²SCAN+rVV10 single point, 15 runs: from 13 s (5 atoms, 8×8×8 k-mesh) to 41 s (20 atoms, 128 k-points) on 16 vCPUs (AMD EPYC), summing to 6.0 min.", "Our DFT code, r²SCAN DFPT permittivity and Born charges with their ground state (5 atoms, 256 k-points, 11×11×11 k-mesh for the density and further k-points of its own for the field's response): 54 s on 4 vCPUs (AMD EPYC).", "phonopy, phonon spectrum and thermal properties from given force constants (5 atoms): 2 s on 4 vCPUs (AMD EPYC).", "phonopy, phonon density of states from given force constants (5 atoms): 2 s on 4 vCPUs (AMD EPYC).", "Together these used 1.7 vCPU-hours."]}}